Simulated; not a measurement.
{"formula": "LiPuOSe", "space_group": "P4/nmm", "property": "magnetic ground state among collinear orders", "method": {"name": "r²SCAN", "program": "dft", "known_error": "On compounds of Ce, Yb and the actinides in our tests, it told rightly whether a magnet has a net moment or is an antiferromagnet in 29 of 41, and gave moments to 30 of 43 that have no magnetic order."}, "notes": ["The moments are spins alone, and a site's is that within a sphere whose radius is about 0.4 of its atom's shortest bond.", "The values with spin–orbit coupling rest on a further run, with no atom moved and the spins started along c. All the others leave it out. A small change in an actinide's spin doesn't show that the coupling matters little.", "A partly filled 5f shell has several states in r²SCAN, and a calculation can end in one that is up to 0.1 eV per atom above the lowest, with another gap and another ranking of the magnetic orders.", "The moments on plutonium are the spins alone, without the orbital moment, which opposes the spin and is usually as large or larger. The real moments on plutonium, and their order, may be quite different, or they may vanish. With five 5f electrons plutonium's real moment is about 1 μB at most, and with six it is zero, so a larger spin here doesn't mean a larger real moment.", "r²SCAN puts the filled 5f levels of plutonium too high and the empty ones too low, so the real gap may be much wider than r²SCAN's."], "caution": "Some of these results are doubtful; see the notes after them.", "values": {"magnetic_order": "ferromagnetic", "kind_of_order_is_decided_in_this_method": false, "net_moment_μB_per_formula_unit": 5.0, "magnetisation_T": 0.82, "site_moments_μB": {"Pu": 4.37, "O": -0.04}, "with_spin_orbit": {"sizes_of_spin_moments_μB": {"Pu": 4.19}, "net_spin_moment_μB_per_formula_unit": 4.83}, "without_it_on_the_same_k_points": {"sizes_of_spin_moments_μB": {"Pu": 4.37}, "net_spin_moment_μB_per_formula_unit": 5.0}, "list_of_orders_from_another_structure_or_filling": [{"order": "spins opposed in 1/4 of the Pu–Pu pairs at 3.72 Å, half at 3.98 Å and 1/4 at 7.15 Å", "energy_meV_per_magnetic_atom": -110}, {"order": "spins opposed in half of the Pu–Pu pairs at 3.72 Å, half at 3.98 Å and half at 7.15 Å", "energy_meV_per_magnetic_atom": -105}, {"order": "spins opposed in half of the Pu–Pu pairs at 3.72 Å, all at 3.98 Å and half at 7.15 Å", "energy_meV_per_magnetic_atom": -57}, {"order": "parallel spins", "energy_meV_per_magnetic_atom": 0}, {"order": "spins opposed in all of the Pu–Pu pairs at 3.72 Å, none at 3.98 Å and none at 7.15 Å", "energy_meV_per_magnetic_atom": 71}]}, "structure": {"origin_choice": 2, "cell": {"a": 3.985, "c": 8.991}, "sites": [["Li", "2a", 0.75, 0.25, 0], ["Pu", "2c", 0.25, 0.25, 0.3654], ["O", "2b", 0.75, 0.25, 0.5], ["Se", "2c", 0.25, 0.25, 0.8248]], "relaxed_in": "r²SCAN", "starting_structure": "a calculated one from the Alexandria database"}, "ground_state": {"method": "r²SCAN", "program": "dft", "energy_above_hull_meV_per_atom": 2}, "notes_on_the_results": {"notes": ["By their coarse meshes of k-points, the list's energies can be several meV off.", "The magnetic order is undecided, since an order that lay near or below parallel spins in rougher runs has no final run on this structure. The values are for the lowest that has one.", "This is the lowest state found from 11 collinear starts. The list's distances and energies, per Pu, are from rougher runs with fewer k-points, on the structure to which parallel spins first relaxed. With the two compared states relaxed and with the full k-points, the best other state lies 3.7 meV per Pu higher. The list leaves out further states, from +1.9 up.", "Parallel spins gain 114 meV per Pu on leaving the crystal's symmetry, under which the electrons share a degenerate level's orbitals equally. That comes from filling some of those orbitals rather than others, together with the distortion, and mostly from the filling if the atoms hardly move.", "Spin–orbit coupling, which the search of orders leaves out, splits an f shell's levels by itself, so the real crystal may gain nothing by distorting.", "Another order, which lay 57 meV per Pu below parallel spins in the rougher runs, has no final run on this state's structure. So their lead may be smaller.", "The list is from before parallel spins gained 114 meV per Pu, so its differences hold much of that gain, and aren't couplings of the spins.", "The ground state's band edges weren't searched for again with spin–orbit coupling, so its gap with that may be too wide."]}}